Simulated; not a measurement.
{"molecule": "IrCp(C2H4)2", "what": "The cross section and rate for the ionisation of (cyclopentadienyl)bis(ethylene)iridium by electrons, with its polarisability, in the gas", "formula": "C9H13Ir", "ligands": {"Cp": "cyclopentadienyl", "C2H4": "ethylene"}, "about": "Each species is calculated as one molecule in vacuum, in its lowest form found. Molecules are chosen to fill series, and some have never been made.", "series": ["The ions of MCp(C2H4)2, in the gas", "The ions of Ir(C2H4)2X, in the gas", "The ions of IrCp(C2H4)ₙ, in the gas"], "method": {"structure": "The lowest form found of the neutral, a singlet, from starts that the learned potential OrbMol-v2 proposed. It was relaxed in ωB97X-D3(BJ), in PySCF.", "cross_section": "The binary-encounter-Bethe (BEB) model of Kim and Rudd (Phys. Rev. A 50, 3954), a formula with no fitted constant, on the binding and kinetic energies of Hartree–Fock orbitals from PySCF 2.15.1. Those are in def2-TZVP. The level with the largest share (99%) of the orbital that ωB97X-D3(BJ)'s ion lacks is moved to ωB97M-V's vertical ionisation energy, as is any that lies above that, and the others keep Hartree–Fock's energies, which are often too deep. The rates depend strongly on those levels, so they're rougher than the peak. It's the total over all the ions that a collision gives, but leaves out excitation followed by autoionisation. Orbitals of like energies are listed together. Atoms beyond Ne have that basis uncontracted, and SBKJC core potentials, after Huo and Kim (Chem. Phys. Lett. 319, 576). Ionisation from those cores is left out.", "on_G₀W₀'s_levels": "The same sum, on ωB97X-D3(BJ)'s orbitals in that basis, with their binding energies from PySCF's G₀W₀ (density-fitted, by analytic continuation), and with no level moved. Each estimates a band of the photoelectron spectrum, without spin–orbit coupling, though beyond about 20 eV a real band often breaks up into satellites. Levels that DFT puts deeper than 40 eV only keep DFT's energies, and are marked so. A level's make-up is Löwdin's, in the free atoms' orbitals.", "dipole_and_polarisability": "ωB97M-V without its VV10 term, in PySCF, with all electrons in x2c-TZVPPall and diffuse functions. The polarisability is the electronic part alone, from the dipole in small static fields."}, "checks_against_measurements": ["On 1 measured peak cross section of a transition metal's compound, BEB on Hartree–Fock's levels is off by 0.30 Å² (2.0%), but that is too few to judge. BEB on G₀W₀'s levels is off by 9.7%.", "The rates, and the cross sections away from the peak, aren't checked.", "On 23 measured first photoelectron bands of transition metals' compounds (mostly closed shells), G₀W₀ is off by a mean of 0.25 eV (2.6%) and at most 0.7 eV, which passes the limit of 5% that was set beforehand. Their deeper levels aren't checked.", "On 16 measured polarisabilities (of hydrides, halides, three metallocenes and OsO4), ωB97M-V is off by a mean of 0.31 Å³ (3.6%), which passes the limit of 6% that was set beforehand, as do its trends. It had no case like this one, so this counts as unchecked."], "vertical_ionisation_energy_eV": {"ωB97M-V": 7.55, "PBE0-D3(BJ)": 7.46, "r²SCAN-D4": 7.41, "B2GP-PLYP-D3(BJ)": 7.54}, "Hartree–Fock_orbitals_[binding_eV,kinetic_eV,electrons]": [[7.7, 33.6, 2, "moved to the ionisation energy"], [9.5, 31.1, 2], [9.7, 55.4, 2], [10.0, 51.0, 2], [10.3, 49.1, 2], [11.3, 39.1, 4], [11.7, 35.8, 2], [12.9, 30.4, 2], [13.8, 27.3, 2], [14.8, 36.3, 4], [15.2, 31.5, 4], [15.9, 33.1, 4], [16.1, 26.5, 2], [16.1, 29.7, 2], [17.5, 24.6, 2], [19.9, 26.5, 2], [20.6, 35.9, 4], [21.2, 34.3, 2], [21.7, 32.7, 2], [26.7, 41.2, 4], [27.5, 38.2, 4], [32.5, 37.9, 2], [66.1, 60.0, 6], [113.5, 45.7, 2], [305.8, 435.9, 18]], "BEB_cross_section_Å²": {"8 eV": 0.109, "10 eV": 0.728, "12 eV": 2.2, "15 eV": 5.06, "20 eV": 10.7, "30 eV": 19.1, "50 eV": 26.0, "70 eV": 27.4, "100 eV": 26.6, "200 eV": 21.1, "500 eV": 12.4, "1000 eV": 7.52}, "its_peak": {"eV": 74, "Å²": 27.4}, "BEB_rate_coefficient_for_Maxwellian_electrons_m³_per_s": {"kT = 2 eV": {"value": 1.2e-15, "with_the_methods'_highest_and_lowest_ionisation_energies": [1.2e-15, 1.3e-15]}, "kT = 3 eV": {"value": 7.6e-15, "with_the_methods'_highest_and_lowest_ionisation_energies": [7.6e-15, 7.8e-15]}, "kT = 5 eV": {"value": 4.2e-14, "with_the_methods'_highest_and_lowest_ionisation_energies": [4.2e-14, 4.3e-14]}, "kT = 10 eV": {"value": 2e-13, "with_the_methods'_highest_and_lowest_ionisation_energies": [2e-13, 2e-13]}}, "on_G₀W₀'s_levels": {"G₀W₀_levels_[binding_eV,kinetic_eV,electrons,make-up]": [[7.6, 35.8, 2, "78% C 2p"], [7.8, 55.0, 2, "82% Ir 5d"], [8.1, 53.7, 2, "75% Ir 5d"], [9.1, 32.4, 2, "95% C 2p"], [9.1, 48.7, 2, "66% Ir 5d, 25% C 2p"], [10.5, 39.4, 2, "62% C 2p, 29% Ir 5d"], [10.6, 34.5, 2, "75% C 2p"], [10.7, 40.0, 2, "68% C 2p, 25% Ir 5d"], [11.9, 31.4, 2, "50% C 2p, 43% H 1s"], [12.7, 28.2, 2, "52% C 2p, 42% H 1s"], [13.4, 36.9, 4, "77% C 2p"], [13.9, 32.9, 4, "73% C 2p"], [14.4, 33.3, 4, "62% C 2p, 24% H 1s"], [14.5, 28.4, 4, "70% C 2p, 20% H 1s"], [15.8, 24.6, 2, "64% C 2p, 25% H 1s"], [17.9, 26.9, 2, "53% C 2p, 28% H 1s"], [18.3, 36.7, 4, "45% C 2p, 26% C 2s"], [18.7, 35.2, 2, "34% C 2s, 31% H 1s"], [19.1, 33.5, 2, "36% C 2s, 35% H 1s"], [23.0, 41.5, 6, "57% C 2s, 23% C 2p"], [23.7, 37.6, 2, "61% C 2s, 21% H 1s"], [27.4, 38.4, 2, "61% C 2s, 25% C 2p"], [59.2, 60.5, 6, "98% Ir 5p", "DFT's"], [102.4, 46.8, 2, "95% Ir 5s", "DFT's"], [279.9, 435.5, 18, "99% C 1s", "DFT's"]], "BEB_cross_section_Å²": {"8 eV": 0.135, "10 eV": 1.52, "12 eV": 3.62, "15 eV": 7.48, "20 eV": 14.4, "30 eV": 24.1, "50 eV": 31.3, "70 eV": 32.4, "100 eV": 31.1, "200 eV": 24.3, "500 eV": 14.1, "1000 eV": 8.53}, "its_peak": {"eV": 69, "Å²": 32.4}, "BEB_rate_coefficient_for_Maxwellian_electrons_m³_per_s": {"kT = 2 eV": 1.9e-15, "kT = 3 eV": 1.1e-14, "kT = 5 eV": 5.8e-14, "kT = 10 eV": 2.6e-13}, "agreement": "Its first level, at 7.55 eV, is 1% below ωB97M-V's vertical ionisation energy without its spin–orbit shift. Its peak is 18% above that on Hartree–Fock's levels, and its rate at kT = 3 eV is 50% above theirs."}, "in_ωB97M-V": {"dipole_moment_D": 1.67, "mean_polarisability_Å³": 20.1}, "atoms_in_ωB97X-D3(BJ)_Å": "Ir 0.000 0.000 0.000; C 2.012 0.463 0.851; C 1.119 1.494 1.265; C 0.095 0.904 2.081; C 0.342 -0.492 2.176; C 1.506 -0.777 1.382; H 2.913 0.591 0.253; H 1.202 2.552 1.019; H -0.733 1.440 2.544; H -0.249 -1.214 2.739; H 1.970 -1.757 1.265; C -0.730 -1.783 -0.824; C 0.411 -1.330 -1.568; H -1.723 -1.720 -1.282; H -0.622 -2.636 -0.143; H 0.274 -0.932 -2.579; H 1.373 -1.838 -1.433; C -0.770 1.310 -1.454; C -1.820 0.896 -0.570; H -0.755 0.923 -2.478; H -0.364 2.325 -1.371; H -2.187 1.600 0.187; H -2.590 0.208 -0.930", "run_times": ["ωB97X-D3(BJ) relaxations of a neutral species, with its vibrations, and its single points in four functionals and with spin–orbit coupling, and its ions at that structure, its Hartree–Fock orbitals and its dipole in small fields, in PySCF (23 atoms): 1,120 s on 16 vCPUs (AMD EPYC).", "ωB97X-D3(BJ) single points of a neutral and its cation, with the neutral's Hartree–Fock orbitals and G0W0 levels, in PySCF (23 atoms): 264 s on 16 vCPUs (AMD EPYC)."]}